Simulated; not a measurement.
{"formula": "BiOF", "space_group": "Pnma", "property": "band gap under pressure", "method": {"name": "r²SCAN, from cells of slightly less and more volume with the shape and atoms relaxed, at 0 K", "program": "dft", "known_error": "In our tests of r²SCAN on nine mostly stiff crystals without moments, the gap's dE/d ln V was on average 1.0 eV from the measured one and its dE/dP 7 meV per GPa, though a soft crystal's error per GPa can be many times that."}, "notes": ["The slopes leave out spin–orbit coupling, which can change them.", "The remaining notes are on the crystal's structure and ground state.", "With spin–orbit coupling a gap in r²SCAN is usually too narrow, so it needn't be nearer the real one than the gap without."], "caution": "Some of these results are doubtful; see the notes after them.", "structure": {"cell": {"a": 6.463, "b": 3.607, "c": 7.697}, "sites": [["Bi", "4c", 0.2039, 0.25, 0.0969], ["O", "4c", 0.0042, 0.25, 0.8647], ["F", "4c", 0.1456, 0.25, 0.414]], "relaxed_in": "r²SCAN", "starting_structure": "a calculated one from the Materials Project"}, "values": {"gap_slope_with_pressure_meV_per_GPa": -2.5, "gap_slope_with_log_volume_eV": 0.13, "least_direct_gap_slope_with_log_volume_eV": -0.3, "hydrostatic_bulk_modulus_GPa": 51.7}, "ground_state": {"method": "r²SCAN", "program": "dft", "energy_above_hull_meV_per_atom": 38, "band_gap_eV": 3.67, "band_gap_with_spin_orbit_eV": 3.4, "magnetic_order": "none"}, "notes_on_the_results": {"notes": ["With 2% less and more volume (steps of 0.02 in ln V), and the shape and atoms relaxed, the pressure changes by +1.13 and −0.94 GPa, which is a bulk modulus of 51.7 GPa. Each 1% of volume changes a by 0.49%, b by 0.20% and c by 0.31%.", "The r²SCAN gap changes by −3 meV when squeezed and by +2 meV when stretched, so dE/d ln V is 0.13 eV and dE/dP is −2.5 meV per GPa.", "The least direct gap changes by +5 meV when squeezed and by −7 meV when stretched, so its dE/d ln V is −0.30 eV and its dE/dP is 5.8 meV per GPa.", "A slope of under 1 eV in the volume is within the method's error, so even its sign is unsure.", "The remaining notes are on the crystal's structure and ground state.", "The crystal lies 38 meV per atom above another structure of this formula, one built by analogy with a form of ScOF, in space group Pbcm.", "Another structure of this formula, a measured one (COD 1008842) in space group P4/nmm, lies 36 meV per atom below the crystal.", "Without spin–orbit coupling, a wide gap in r²SCAN of an oxide of Bi is typically within about 10% of the measured edge of absorption."]}, "run_times": {"this_property": ["r²SCAN relaxation in a fixed cell, 6 runs (12 atoms, 216 k-points): from 7 s (1 step) to 18 s (7 steps) on 16 vCPUs (AMD EPYC), summing to 77 s.", "r²SCAN single point with band energies, 3 runs (12 atoms, 60 k-points, bands at 59 k-points): 8 to 12 s each on 4 vCPUs, summing to 29 s.", "Together these used 22 vCPU-minutes."]}}